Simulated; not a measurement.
{"material": "amorphous SiO₂/largely crystalline HfO₂ with an oxide layer of Cs", "family": "dipole layers between amorphous silica and largely crystalline hafnia", "design": {"dopant": "Cs", "codopant": null, "share": 50}, "added_cations_1e14_per_cm2": {"Cs": 7.26}, "method": "Learned potentials made this structure. NEP89 quenched the two films, and PET-MAD relaxed them, and then, with every mass set to 25 u, melted the middle of the stack at 5000 K, held it at 3200 K for 4.5 ps, cooled it to 1400 K in 9 ps and then to 100 K, and relaxed it. r²SCAN at 500 eV (PAW, Γ point, dipole correction) then relaxed it for up to 12 steps, towards 0.12 eV/Å. Atoms tagged 0 stayed where the potentials put them, and those tagged 2 moved as one body. The undoped stacks' and crystalline oxides' values were calculated beforehand in the DFT code, with the same PAW files. A threshold shift is the vacuum step of a blank, which is the same stack with a layer of HfO₂, less this stack's.", "check_against_measurements": "This method missed its check: for six elements, differences between mean shifts were 0.32 V off, where 0.25 was allowed and predicting no change gives 0.44. That supports a large change's direction, and not its size. The other quantities are unchecked. No measured shift was compared for Cs.", "limits": "There is no silicon channel, gate metal or fixed charge, and the layer was put at the interface by hand. The potentials have no explicit long-range electrostatics. PET-MAD's energies favour large dipoles more than r²SCAN's do, so it probably exaggerates differences between layers. The slab's free faces can set its gap. The melt's height is fixed by an assumed volume for each oxide, which the added thickness mostly repeats.", "note": "This is one small glass. Its step scatters from glass to glass by 0.6 to 1.2 V, depending on the layer, so only the mean of many is a prediction. A state's shares are as the DFT code divides it among the atoms, and another division would give other shares.", "zero_of_the_shifts": "The blank only adds HfO₂ to HfO₂, which should shift nothing, yet its vacuum step lies 0.26 ± 0.05 V from that of the stack with no layer, for an unknown cause. So the zero of these shifts is unsure by about that much, and those from the blank were mostly more negative than the measured ones.", "threshold_shift_of_all_cells_V": {"mean": -2.41, "standard_error": 0.131, "cells": 118, "mean_from_the_stack_with_no_layer": -2.133}, "r2SCAN": {"vacuum_step_hafnia_less_silica_eV": -0.915, "slab_gap_eV": 3.741, "highest_filled_state_shares": {"O": 0.93, "Si": 0.02, "Hf": 0.01, "Cs": 0.04}, "lowest_empty_state_shares": {"O": 0.41, "Si": 0.0, "Hf": 0.59, "Cs": 0.0}, "threshold_shift_V": -0.111, "largest_force_left_eV_per_angstrom": 0.092, "dopants": {"Cs": {"effective_coordination_number": 5.52, "oxygen_bond_angstrom": 3.093, "share_of_its_oxygens_on_Si": 0.75, "share_of_its_oxygens_on_Hf": 0.34}}, "Si_O_Si_bridges": 44, "oxygens_on_one_Si": 8, "O_O_bonds": 0}, "structure_from_the_learned_potentials": {"cell_angstrom": [10.5, 10.5, 31.0], "elements": "O Si O Si O O O O O O Si O Si O O O O Si O Si O O O Si O O Si O O O O Si Si Si O O Si O Si O O O O O O O Si Si Si O Si O Si Si O Si O O O O Si O Si Si O O O O O O Si O O Hf O O O O O O O Hf O O Hf O O Hf Hf Hf Hf O O O O O Hf O O O O O Hf O Hf Hf Hf O Hf O Hf Hf O O O Hf O Hf Hf O O O O Hf O O O O O O Hf O O Hf O O Hf O O Hf Hf O O O O O Cs O O Cs Cs Cs Cs Cs Cs Cs", "tags": "100011000101101101011011100110011111000111001110001001111000010000000100112112122211122211122211212112212121122112112112212212222112221121122211111111111111", "positions_angstrom": [[1.195, 3.477, 10.317], [8.499, 0.38, 6.71], [6.005, 5.307, 8.302], [9.253, 5.872, 7.245], [6.404, 1.163, 12.821], [6.912, 3.696, 10.209], [2.183, 1.842, 8.49], [8.112, 10.235, 8.153], [0.698, 2.908, 6.57], [6.087, 8.968, 9.476], [9.8, 2.844, 7.417], [9.031, 2.612, 10.99], [0.967, 2.059, 9.568], [5.594, 0.103, 7.683], [2.892, 3.719, 12.219], [8.981, 0.462, 12.263], [1.512, 9.627, 8.159], [6.325, 8.253, 10.898], [10.091, 1.973, 8.754], [8.958, 6.65, 10.142], [4.396, 3.863, 10.079], [7.318, 10.379, 5.698], [6.913, 0.752, 10.222], [3.996, 4.724, 11.43], [7.026, 9.274, 11.95], [7.854, 5.862, 6.412], [1.434, 7.113, 6.396], [8.509, 0.997, 18.109], [2.836, 8.523, 10.097], [1.994, 0.681, 6.13], [9.397, 4.352, 7.783], [9.888, 0.52, 17.35], [10.003, 1.624, 11.759], [1.292, 3.806, 11.92], [9.03, 5.096, 10.475], [4.847, 7.898, 11.553], [5.011, 2.874, 6.495], [5.503, 6.865, 6.195], [4.252, 7.87, 6.202], [5.067, 5.227, 12.431], [10.077, 1.213, 15.936], [0.691, 0.98, 10.775], [9.069, 6.907, 8.508], [4.816, 9.271, 5.487], [10.208, 7.318, 10.962], [2.077, 7.594, 12.358], [8.144, 3.961, 11.248], [2.5, 8.381, 8.551], [2.096, 2.129, 6.886], [8.59, 2.023, 6.687], [3.276, 7.458, 11.249], [5.71, 4.23, 5.914], [5.738, 3.947, 9.178], [0.51, 6.882, 12.371], [7.904, 4.218, 12.773], [7.33, 0.399, 11.824], [0.747, 5.244, 12.337], [1.685, 7.072, 8.015], [0.053, 6.23, 6.277], [9.991, 10.393, 6.404], [1.025, 9.971, 6.629], [7.451, 7.106, 10.678], [6.66, 10.376, 8.865], [6.28, 5.552, 6.701], [3.852, 8.416, 7.669], [5.303, 1.534, 5.613], [3.381, 3.003, 6.461], [5.571, 2.79, 8.039], [1.128, 8.597, 5.801], [0.468, 2.588, 12.727], [5.718, 0.02, 6.06], [2.946, 6.941, 5.71], [5.96, 1.563, 20.408], [6.861, 2.079, 18.366], [6.449, 9.164, 23.694], [3.134, 1.54, 20.112], [6.911, 6.654, 20.517], [6.446, 3.917, 23.695], [4.521, 7.239, 21.402], [8.199, 3.591, 25.506], [8.198, 8.842, 25.507], [4.696, 5.031, 23.988], [2.924, 9.434, 19.875], [9.655, 6.816, 20.362], [1.365, 0.316, 20.104], [9.947, 9.165, 23.69], [1.205, 1.149, 25.453], [8.197, 10.28, 23.98], [8.172, 5.434, 19.772], [2.833, 3.196, 21.306], [6.312, 8.277, 21.433], [9.95, 1.19, 23.499], [4.699, 1.149, 25.453], [2.945, 3.918, 23.696], [10.336, 9.265, 19.846], [2.627, 4.412, 19.755], [4.699, 10.279, 23.981], [4.674, 9.858, 21.897], [1.196, 3.589, 25.513], [5.25, 0.881, 17.979], [1.457, 7.215, 21.278], [6.448, 6.441, 23.504], [2.947, 7.695, 25.085], [8.197, 4.577, 21.882], [2.947, 2.442, 25.08], [1.038, 5.616, 20.087], [9.948, 2.444, 25.081], [0.944, 1.989, 21.181], [4.743, 0.146, 19.781], [1.193, 8.842, 25.507], [1.198, 5.029, 23.988], [9.869, 3.148, 21.622], [1.197, 4.501, 21.93], [2.95, 1.195, 23.493], [6.802, 3.12, 16.817], [9.896, 7.808, 18.403], [4.693, 3.589, 25.509], [6.623, 3.034, 21.55], [3.048, 8.402, 21.654], [9.951, 3.914, 23.694], [8.191, 1.152, 25.451], [9.988, 4.241, 19.881], [1.204, 6.401, 25.457], [1.196, 10.281, 23.98], [6.945, 3.796, 19.633], [2.952, 6.445, 23.501], [2.946, 9.169, 23.698], [9.947, 6.441, 23.503], [8.2, 6.401, 25.459], [0.986, 6.666, 18.344], [10.086, 8.361, 21.616], [6.446, 1.191, 23.495], [4.699, 8.838, 25.507], [6.449, 7.693, 25.085], [8.353, 1.989, 21.491], [8.22, 9.021, 21.908], [9.948, 7.697, 25.082], [4.683, 3.778, 21.841], [1.171, 9.776, 21.942], [6.446, 2.444, 25.078], [8.2, 5.031, 23.986], [4.698, 6.398, 25.463], [0.706, 0.826, 18.312], [6.001, 9.111, 19.696], [9.794, 9.354, 17.13], [8.477, 6.46, 18.044], [9.444, 3.944, 15.351], [3.18, 5.959, 10.697], [10.235, 7.314, 13.659], [5.466, 3.268, 14.311], [4.736, 6.443, 18.55], [7.229, 10.448, 15.381], [3.928, 0.931, 11.047], [7.31, 6.687, 13.822], [1.014, 9.678, 14.49], [2.762, 2.652, 17.317]]}, "structure_after_r2SCAN": {"cell_angstrom": [10.5, 10.5, 31.0], "elements": "O Si O Si O O O O O O Si O Si O O O O Si O Si O O O Si O O Si O O O O Si Si Si O O Si O Si O O O O O O O Si Si Si O Si O Si Si O Si O O O O Si O Si Si O O O O O O Si O O Hf O O O O O O O Hf O O Hf O O Hf Hf Hf Hf O O O O O Hf O O O O O Hf O Hf Hf Hf O Hf O Hf Hf O O O Hf O Hf Hf O O O O Hf O O O O O O Hf O O Hf O O Hf O O Hf Hf O O O O O Cs O O Cs Cs Cs Cs Cs Cs Cs", "tags": "100011000101101101011011100110011111000111001110001001111000010000000100112112122211122211122211212112212121122112112112212212222112221121122211111111111111", "positions_angstrom": [[1.195, 3.485, 10.304], [8.499, 0.38, 6.71], [6.005, 5.307, 8.302], [9.253, 5.872, 7.245], [6.44, 1.158, 12.845], [6.932, 3.715, 10.194], [2.183, 1.842, 8.49], [8.112, 10.235, 8.153], [0.698, 2.908, 6.57], [6.115, 8.955, 9.468], [9.8, 2.844, 7.417], [9.025, 2.606, 10.983], [0.97, 2.061, 9.564], [5.594, 0.103, 7.683], [2.888, 3.721, 12.22], [8.997, 0.466, 12.267], [1.512, 9.627, 8.159], [6.356, 8.244, 10.89], [10.091, 1.973, 8.754], [8.99, 6.651, 10.142], [4.412, 3.838, 10.097], [7.318, 10.379, 5.698], [6.906, 0.748, 10.231], [4.007, 4.707, 11.44], [7.042, 9.272, 11.942], [7.854, 5.862, 6.412], [1.434, 7.113, 6.396], [9.078, 1.359, 18.033], [2.852, 8.507, 10.093], [1.994, 0.681, 6.13], [9.397, 4.352, 7.783], [10.496, 0.816, 17.39], [10.008, 1.635, 11.755], [1.294, 3.817, 11.905], [9.073, 5.093, 10.452], [4.877, 7.883, 11.54], [5.011, 2.874, 6.495], [5.503, 6.865, 6.195], [4.252, 7.87, 6.202], [5.073, 5.21, 12.447], [10.782, 1.468, 15.966], [0.695, 0.988, 10.774], [9.069, 6.907, 8.508], [4.816, 9.271, 5.487], [10.241, 7.328, 10.954], [2.12, 7.578, 12.351], [8.168, 3.977, 11.226], [2.5, 8.381, 8.551], [2.096, 2.129, 6.886], [8.59, 2.023, 6.687], [3.31, 7.442, 11.237], [5.71, 4.23, 5.914], [5.738, 3.947, 9.178], [0.543, 6.902, 12.364], [7.946, 4.26, 12.751], [7.345, 0.393, 11.83], [0.764, 5.261, 12.323], [1.685, 7.072, 8.015], [0.053, 6.23, 6.277], [9.991, 10.393, 6.404], [1.025, 9.971, 6.629], [7.489, 7.101, 10.688], [6.66, 10.376, 8.865], [6.28, 5.552, 6.701], [3.852, 8.416, 7.669], [5.303, 1.534, 5.613], [3.381, 3.003, 6.461], [5.571, 2.79, 8.039], [1.128, 8.597, 5.801], [0.464, 2.61, 12.713], [5.718, 0.02, 6.06], [2.946, 6.941, 5.71], [6.576, 1.858, 20.418], [7.402, 2.385, 18.372], [7.097, 9.363, 23.765], [3.758, 1.811, 20.161], [7.568, 6.931, 20.586], [7.094, 4.117, 23.767], [5.166, 7.506, 21.463], [8.847, 3.79, 25.578], [8.847, 9.042, 25.578], [5.345, 5.231, 24.06], [3.56, 9.708, 19.925], [10.303, 7.083, 20.429], [1.997, 0.589, 20.177], [10.596, 9.365, 23.762], [1.853, 1.348, 25.525], [8.845, 10.48, 24.052], [8.823, 5.705, 19.842], [3.471, 3.462, 21.354], [6.956, 8.557, 21.482], [10.599, 1.39, 23.571], [5.347, 1.348, 25.524], [3.593, 4.118, 23.767], [10.973, 9.535, 19.916], [3.258, 4.679, 19.808], [5.347, 10.478, 24.053], [5.32, 10.114, 21.955], [1.844, 3.788, 25.585], [5.841, 1.112, 18.008], [2.101, 7.477, 21.363], [7.096, 6.641, 23.576], [3.595, 7.894, 25.157], [8.842, 4.833, 21.941], [3.595, 2.642, 25.152], [1.678, 5.894, 20.164], [10.596, 2.644, 25.153], [1.588, 2.246, 21.274], [5.37, 0.408, 19.82], [1.841, 9.042, 25.579], [1.846, 5.229, 24.06], [10.511, 3.412, 21.685], [1.841, 4.756, 21.99], [3.598, 1.395, 23.565], [7.212, 3.447, 16.842], [10.529, 8.081, 18.477], [5.342, 3.788, 25.581], [7.267, 3.302, 21.587], [3.695, 8.676, 21.704], [10.599, 4.114, 23.766], [8.839, 1.352, 25.522], [10.638, 4.51, 19.945], [1.852, 6.601, 25.529], [1.845, 10.481, 24.052], [7.594, 4.072, 19.67], [3.6, 6.644, 23.573], [3.594, 9.369, 23.77], [10.595, 6.64, 23.575], [8.848, 6.6, 25.531], [1.633, 6.964, 18.427], [10.728, 8.632, 21.676], [7.094, 1.391, 23.566], [5.347, 9.038, 25.578], [7.097, 7.892, 25.157], [8.988, 2.253, 21.575], [8.864, 9.301, 21.976], [10.596, 7.897, 25.154], [5.322, 4.041, 21.908], [1.825, 10.034, 22.004], [7.094, 2.643, 25.15], [8.848, 5.23, 24.058], [5.346, 6.598, 25.535], [1.254, 1.131, 18.423], [6.648, 9.384, 19.747], [10.377, 9.647, 17.213], [9.121, 6.72, 18.115], [9.762, 4.151, 15.36], [3.215, 5.944, 10.682], [10.292, 7.35, 13.66], [5.694, 3.314, 14.36], [5.395, 6.604, 18.649], [7.748, 10.651, 15.477], [3.941, 0.918, 11.113], [7.367, 6.737, 13.851], [1.227, 9.722, 14.438], [3.233, 2.923, 17.336]]}, "run_times": ["melt and quench of 2 cells with the learned potential PET-MAD, 64 runs (156 atoms): 2,062 to 5,764 s each on 4 vCPUs (AMD EPYC, Intel Xeon).", "r²SCAN relaxation, 125 runs (156 atoms): 145 to 1,074 s each on 16 vCPUs (AMD EPYC, Intel Xeon).", "HSE06 single point, 4 runs (156 atoms): 440 to 993 s each on 16 vCPUs (AMD EPYC, Intel Xeon)."]}